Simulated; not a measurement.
{"series": "Wet etching by H₂O₂, as an oxidant, with 4 further water molecules: Ga(OH)₂(H₂O) bound to an element of group V", "what_changes": "the group that leaves", "about": "These values are gathered from the members' own records, and the series may have further members that aren't given here. A pair of members is compared in the methods that have both. The methods disagree on it if two put it in opposite orders, each by more than any stated margin, and it's otherwise too close to tell if one is within that margin. Signs are counted likewise. A percentage is null where the mean size is within the margin. Agreement between methods doesn't show that they're right.", "quantities": [{"quantity": "the free-energy barrier at 25 °C, in kJ/mol, as the largest rise from the separate reactants, their complex or an intermediate", "methods_and_checks": ["Each cluster is a free molecule, whose name gives the bond that breaks after a dash, or as atoms 1 and 2 of its SMILES, and one step's rate isn't a film's etch rate. The functionals' values are def2-TZVPD single points by PySCF 2.15.1, in SMD water unless another continuum is named, on B3LYP-D4's structures, which a learned potential proposed, and with B3LYP-D4's vibrations. Any CCSD(T) is Psi4 1.11's DLPNO, with MP2's correction to the basis limit and ωB97M-V's solvation. The separate reactants are the cluster alone, and the etchant with its waters, each at 1 mol/L but for water, which is pure. Every method's barrier is along the path whose top is the lowest found by ωB97M-V, though it may start from a minimum beside that path, and every method's highest free energy is on that same path, which needn't be the lowest by the other methods. These calculations missed their check against measurements. ωB97M-V's barriers are 13 kJ/mol (17%) off on average for molecules in water, and order 49 of 53 clearly different pairs rightly, but its differences are about as far off as the measured ones are large. Against films' etch rates it's 27 kJ/mol (30%) off for Si, Ge and their compounds, and 44 (54%) too low for metals' oxides. It orders only 24 of 35 clear pairs of films rightly, and wrongly makes nitride faster than silica in dilute HF, and Ge slower than Si in H₂O₂.", "A metal starts with at most four neighbours here, fewer than it has in many solids, and so may react far more easily than its film. Its levels include its uptake of water, which is taken to be fast, so they aren't like for like with a nonmetal's. It can take up only the case's own few waters, which it shares with any second metal, so it may still have too few.", "In our oxidations by peroxides, ωB97M-V is on average 14 kJ/mol (about 12% of the barrier) above CCSD(T) at 100 highest saddles whose O–O is over 1.7 Å, by up to 49, but on average level with it at 292 shorter ones. So a barrier with a long O–O is probably too high, and its choice between two mechanisms with unlike O–O lengths is unreliable.", "The products' complex is the lowest oxidised form that was found, which may lie further steps beyond the last saddle."], "members": [{"member": "Ga(OH)₂(H₂O)–PH₂", "note": "Oxidation in several steps.", "ωB97M-V": 101.2, "PBE0-D3(BJ)": 96.4, "r²SCAN-D4": 59.3, "LC-ωPBE-D3(BJ)": 119.5, "ωB97M-V in C-PCM": 109.7}, {"member": "Ga(OH)₂(H₂O)–AsH₂", "note": "Oxidation in several steps.", "ωB97M-V": 109.5, "PBE0-D3(BJ)": 90.1, "r²SCAN-D4": 57.7, "LC-ωPBE-D3(BJ)": 127.1, "ωB97M-V in C-PCM": 121.6}], "agreement": {"margin": 4.0, "all methods": {"on_each_member's_sign": {"agree": 2, "disagree": 0}, "on_each_pair's_order": {"agree": 0, "disagree": 1}}, "PBE0-D3(BJ) against ωB97M-V": {"on_each_member's_sign": {"agree": 2, "disagree": 0}, "on_each_pair's_order": {"agree": 0, "disagree": 1}, "mean_difference": -12.1, "mean_absolute_difference_as_percent_of_the_mean_size": 11.5, "mean_absolute_difference_in_changes_between_members_as_percent_of_their_mean_size": 175.9}, "r²SCAN-D4 against ωB97M-V": {"on_each_member's_sign": {"agree": 2, "disagree": 0}, "on_each_pair's_order": {"agree": 0, "disagree": 0, "too_close_to_tell": 1}, "mean_difference": -46.9, "mean_absolute_difference_as_percent_of_the_mean_size": 44.5, "mean_absolute_difference_in_changes_between_members_as_percent_of_their_mean_size": 119.3}, "LC-ωPBE-D3(BJ) against ωB97M-V": {"on_each_member's_sign": {"agree": 2, "disagree": 0}, "on_each_pair's_order": {"agree": 1, "disagree": 0}, "mean_difference": 17.9, "mean_absolute_difference_as_percent_of_the_mean_size": 17.0, "mean_absolute_difference_in_changes_between_members_as_percent_of_their_mean_size": 8.4}, "ωB97M-V in C-PCM against ωB97M-V": {"on_each_member's_sign": {"agree": 2, "disagree": 0}, "on_each_pair's_order": {"agree": 1, "disagree": 0}, "mean_difference": 10.3, "mean_absolute_difference_as_percent_of_the_mean_size": 9.8, "mean_absolute_difference_in_changes_between_members_as_percent_of_their_mean_size": 43.4}}}, {"quantity": "the path's highest free energy above the separate reactants at 25 °C, in kJ/mol", "methods_and_checks": ["Each cluster is a free molecule, whose name gives the bond that breaks after a dash, or as atoms 1 and 2 of its SMILES, and one step's rate isn't a film's etch rate. The functionals' values are def2-TZVPD single points by PySCF 2.15.1, in SMD water unless another continuum is named, on B3LYP-D4's structures, which a learned potential proposed, and with B3LYP-D4's vibrations. Any CCSD(T) is Psi4 1.11's DLPNO, with MP2's correction to the basis limit and ωB97M-V's solvation. The separate reactants are the cluster alone, and the etchant with its waters, each at 1 mol/L but for water, which is pure. Every method's barrier is along the path whose top is the lowest found by ωB97M-V, though it may start from a minimum beside that path, and every method's highest free energy is on that same path, which needn't be the lowest by the other methods. These calculations missed their check against measurements. ωB97M-V's barriers are 13 kJ/mol (17%) off on average for molecules in water, and order 49 of 53 clearly different pairs rightly, but its differences are about as far off as the measured ones are large. Against films' etch rates it's 27 kJ/mol (30%) off for Si, Ge and their compounds, and 44 (54%) too low for metals' oxides. It orders only 24 of 35 clear pairs of films rightly, and wrongly makes nitride faster than silica in dilute HF, and Ge slower than Si in H₂O₂.", "A metal starts with at most four neighbours here, fewer than it has in many solids, and so may react far more easily than its film. Its levels include its uptake of water, which is taken to be fast, so they aren't like for like with a nonmetal's. It can take up only the case's own few waters, which it shares with any second metal, so it may still have too few.", "In our oxidations by peroxides, ωB97M-V is on average 14 kJ/mol (about 12% of the barrier) above CCSD(T) at 100 highest saddles whose O–O is over 1.7 Å, by up to 49, but on average level with it at 292 shorter ones. So a barrier with a long O–O is probably too high, and its choice between two mechanisms with unlike O–O lengths is unreliable.", "The products' complex is the lowest oxidised form that was found, which may lie further steps beyond the last saddle."], "members": [{"member": "Ga(OH)₂(H₂O)–PH₂", "ωB97M-V": 95.1, "PBE0-D3(BJ)": 79.0, "r²SCAN-D4": 39.4, "LC-ωPBE-D3(BJ)": 111.4, "ωB97M-V in C-PCM": 92.9}, {"member": "Ga(OH)₂(H₂O)–AsH₂", "ωB97M-V": 105.8, "PBE0-D3(BJ)": 75.8, "r²SCAN-D4": 41.6, "LC-ωPBE-D3(BJ)": 121.0, "ωB97M-V in C-PCM": 109.9}], "agreement": {"margin": 4.0, "all methods": {"on_each_member's_sign": {"agree": 2, "disagree": 0}, "on_each_pair's_order": {"agree": 0, "disagree": 0, "too_close_to_tell": 1}}, "PBE0-D3(BJ) against ωB97M-V": {"on_each_member's_sign": {"agree": 2, "disagree": 0}, "on_each_pair's_order": {"agree": 0, "disagree": 0, "too_close_to_tell": 1}, "mean_difference": -23.0, "mean_absolute_difference_as_percent_of_the_mean_size": 22.9, "mean_absolute_difference_in_changes_between_members_as_percent_of_their_mean_size": 129.9}, "r²SCAN-D4 against ωB97M-V": {"on_each_member's_sign": {"agree": 2, "disagree": 0}, "on_each_pair's_order": {"agree": 0, "disagree": 0, "too_close_to_tell": 1}, "mean_difference": -59.9, "mean_absolute_difference_as_percent_of_the_mean_size": 59.7, "mean_absolute_difference_in_changes_between_members_as_percent_of_their_mean_size": 79.4}, "LC-ωPBE-D3(BJ) against ωB97M-V": {"on_each_member's_sign": {"agree": 2, "disagree": 0}, "on_each_pair's_order": {"agree": 1, "disagree": 0}, "mean_difference": 15.8, "mean_absolute_difference_as_percent_of_the_mean_size": 15.7, "mean_absolute_difference_in_changes_between_members_as_percent_of_their_mean_size": 10.3}, "ωB97M-V in C-PCM against ωB97M-V": {"on_each_member's_sign": {"agree": 2, "disagree": 0}, "on_each_pair's_order": {"agree": 1, "disagree": 0}, "mean_difference": 0.95, "mean_absolute_difference_as_percent_of_the_mean_size": 3.1, "mean_absolute_difference_in_changes_between_members_as_percent_of_their_mean_size": 58.9}}}, {"quantity": "the free energy of the whole reaction with the neutral reagent, between separate molecules with no explicit water at 25 °C, in kJ/mol", "methods_and_checks": ["Each cluster is a free molecule, whose name gives the bond that breaks after a dash, or as atoms 1 and 2 of its SMILES, and one step's rate isn't a film's etch rate. The functionals' values are def2-TZVPD single points by PySCF 2.15.1, in SMD water unless another continuum is named, on B3LYP-D4's structures, which a learned potential proposed, and with B3LYP-D4's vibrations. Any CCSD(T) is Psi4 1.11's DLPNO, with MP2's correction to the basis limit and ωB97M-V's solvation. The separate reactants are the cluster alone, and the etchant with its waters, each at 1 mol/L but for water, which is pure.", "Against eight measured equilibria, ωB97M-V's net reactions are 28 kJ/mol (109%) too favourable for the four in which HF replaces a borate's OH, and 6 (47%) off on average for the rest."], "members": [{"member": "Ga(OH)₂(H₂O)–PH₂", "ωB97M-V": -337.3, "PBE0-D3(BJ)": -322.6, "r²SCAN-D4": -328.5, "LC-ωPBE-D3(BJ)": -336.5, "CCSD(T)": -344.1, "ωB97M-V in C-PCM": -336.1}, {"member": "Ga(OH)₂(H₂O)–AsH₂", "note": "The form of [OH][Ga]([OH])(<-[OH2])[O][AsH2] that is used has OH(As)(Ga) and OH(Ga) in place of the named form's O(As)(Ga) and OH₂(Ga), since none was found that is clearly lower by ωB97M-V.", "ωB97M-V": -310.3, "PBE0-D3(BJ)": -292.1, "r²SCAN-D4": -298.9, "LC-ωPBE-D3(BJ)": -309.0, "CCSD(T)": -316.4, "ωB97M-V in C-PCM": -293.4}], "agreement": {"margin": 4.0, "all methods": {"on_each_member's_sign": {"agree": 2, "disagree": 0}, "on_each_pair's_order": {"agree": 1, "disagree": 0}}, "PBE0-D3(BJ) against ωB97M-V": {"on_each_member's_sign": {"agree": 2, "disagree": 0}, "on_each_pair's_order": {"agree": 1, "disagree": 0}, "mean_difference": 16.4, "mean_absolute_difference_as_percent_of_the_mean_size": 5.1, "mean_absolute_difference_in_changes_between_members_as_percent_of_their_mean_size": 13.0}, "r²SCAN-D4 against ωB97M-V": {"on_each_member's_sign": {"agree": 2, "disagree": 0}, "on_each_pair's_order": {"agree": 1, "disagree": 0}, "mean_difference": 10.1, "mean_absolute_difference_as_percent_of_the_mean_size": 3.1, "mean_absolute_difference_in_changes_between_members_as_percent_of_their_mean_size": 9.6}, "LC-ωPBE-D3(BJ) against ωB97M-V": {"on_each_member's_sign": {"agree": 2, "disagree": 0}, "on_each_pair's_order": {"agree": 1, "disagree": 0}, "mean_difference": 1.05, "mean_absolute_difference_as_percent_of_the_mean_size": 0.3, "mean_absolute_difference_in_changes_between_members_as_percent_of_their_mean_size": 1.9}, "CCSD(T) against ωB97M-V": {"on_each_member's_sign": {"agree": 2, "disagree": 0}, "on_each_pair's_order": {"agree": 1, "disagree": 0}, "mean_difference": -6.45, "mean_absolute_difference_as_percent_of_the_mean_size": 2.0, "mean_absolute_difference_in_changes_between_members_as_percent_of_their_mean_size": 2.6}, "ωB97M-V in C-PCM against ωB97M-V": {"on_each_member's_sign": {"agree": 2, "disagree": 0}, "on_each_pair's_order": {"agree": 1, "disagree": 0}, "mean_difference": 9.05, "mean_absolute_difference_as_percent_of_the_mean_size": 2.8, "mean_absolute_difference_in_changes_between_members_as_percent_of_their_mean_size": 58.1}}}]}